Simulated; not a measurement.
{"title": "Dissociative adsorption, on bare Mo(110): CoCp(CO)₂ dissociates at its bond to CO", "sort": "dissociative adsorption", "process": "Steps of this sort occur in chemical vapour and atomic layer deposition. These molecules and this surface are one of many combinations that were calculated for comparison, and need not be a working process.", "equation": "CoCp(CO)₂ → Co(C₅H₅)(CO)* + CO*", "notation": "A star marks what is bound to the surface. Cp is cyclopentadienyl and CO is carbonyl.", "surface": "bare Mo(110)", "molecules": ["CoCp(CO)₂, dicarbonyl(cyclopentadienyl)cobalt"], "series": [{"series": "on several surfaces: CoCp(CO)₂ dissociates at its bond to CO", "what_changes": "the surface", "here": "bare Mo(110)"}, {"series": "on bare Mo(110): CoCp(CO)₂ loses one CO after another, the first as it arrives from the gas", "what_changes": "the number of ligands already lost", "here": 0}], "method": {"slab": "The slab was cut from the bulk crystal, with 4 atomic layers. The lowest 2 are held at the bulk's places. The cell has r²SCAN+rVV10's own lattice constants. For this record DFT relaxed all but the 32 held atoms of the slab's 64 (Mo₆₄), in a periodic cell of 10.89 by 10.89 Å at 109° (1.12 nm²) that is 27.5 Å high.", "dft": "Plane-wave PAW DFT in our DFT code, with a cutoff of 540 eV (around which the plane waves fade out), a 3×3 mesh of k-points centred on Γ, Gaussian smearing of 0.2 eV and a dipole correction. Each gas is one molecule in a box, at the same cutoff. Structures were converged on r²SCAN+rVV10's own forces, to 0.03 eV/Å unless a doubt says otherwise, by our optimiser, in which a learned potential only chooses the next point. Each energy is then a single point with a search for lower electronic states, magnetic ones included. The values in rev-vdW-DF2 and RPBE are such single points on r²SCAN+rVV10's structures, and not those methods' own minima or saddles. RPBE has no dispersion term, so can put a state that dispersion binds, as it does a large adsorbed molecule, far too high.", "search": "Paths were searched with the potential PET-MAD (PET-MAD-S 1.6, learned from r²SCAN without spin), with D3(BJ) added. From 4 choices of reacting atoms it relaxed 283 poses with the bonds half made, tried to climb from 33 of them to saddles, and drove the bonds from 20 other starts, and found 41 paths, repeats included. The choices were of these sorts: over one Mo atom; with the molecule's Co brought to a Mo atom bonded to ten Mo, and its C to a Mo atom bonded to ten Mo. A second learned potential made 171 further searches for saddles and relaxed 200 poses of the adsorbed gas. 10 of the lowest paths were then tried in DFT. The record gives one that runs downhill from the gas if there is one, and otherwise the lowest, preferring those without side reactions. Each saddle has a negative curvature in DFT, and was followed down on both sides. A lower path, or another reaction altogether, may exist. Any barrier between the gas and the path's start wasn't searched for in DFT.", "zero_point_terms": "They are harmonic, from the vibrations of 16 atoms at and around the reacting bonds, with all the others held. Each is for r²SCAN+rVV10's own states, and needn't suit a method whose value is between others.", "warnings": "The optimiser's points go through the program's interface for dynamics, which can warn of a trajectory's energy whenever the search jumps to an unrelated structure. A real change of electronic state at a given structure shows against its single point, and is then listed as a doubt."}, "known_errors": ["This sort of step missed our check against measurements. Against 10 barriers from the gas to the dissociation of H₂, CH₄ and NH₃ on elemental metals, derived from experiments, r²SCAN+rVV10 was off by 0.34 eV on average (55% of their mean size), and too low in 9. Of 24 differences over 0.3 eV between those cases, r²SCAN+rVV10 had the right sign in 24, and was off by 0.26 eV (35%) on average. Most of the references are for a rigid face, where ours relaxes. That of H₂ on Ru is on the way in from the gas, where ours is a later saddle. No precursor was checked.", "In 97 random steps of this kind, searched with one potential, a second search with twice the tries found a path more than 0.1 eV lower, or one with no barrier, in 16, where barriers averaged 0.9 eV. Three slower ones hadn't ended, and neither search can find a mechanism that wasn't among its routes.", "On our structures, mostly of non-metals, VASP's single points repeated 133 of r²SCAN+rVV10's barriers to 0.008 eV on average (1% of their mean size), and 159 reaction energies to 0.012 eV (1%). A finer k-mesh moved such values by under 0.01 eV on average (under 1%), and by 0.17 eV at most.", "Energies are electronic ones, extrapolated to no smearing, with no zero-point, thermal or entropy terms and no spin–orbit coupling. They hold for this slab and coverage, and the slab's size wasn't varied for this case."], "reacting_bonds": {"site_and_mechanism": "over one Mo atom", "bonds_to_break": ["Co65–C76"], "pairs_that_the_search_drew_together": ["Co65–Mo52", "C76–Mo52"]}, "outcome": "One saddle was found on the path.", "values": [{"quantity": "barrier", "definition": "The energy of the saddle less that of the adsorbed complex. The path itself starts 0.08 eV above the latter, and no barrier between those two was calculated.", "eV": {"r²SCAN+rVV10": 0.27, "rev-vdW-DF2": 0.24, "RPBE": 0.13}, "agreement": "The slab's 2 methods with dispersion span 0.03 eV, or 11% of r²SCAN+rVV10's value.", "zero_point_term_to_add_eV": {"r²SCAN+rVV10": -0.03}}, {"quantity": "saddle's energy from the gas", "definition": "The energy of the saddle less that of the reactants apart. It's negative where the saddle lies below the gas's level.", "eV": {"r²SCAN+rVV10": -4.26, "rev-vdW-DF2": -3.87, "RPBE": -1.93}, "agreement": "The slab's 2 methods with dispersion agree on the sign, and span 0.39 eV, or 9% of r²SCAN+rVV10's value. RPBE, without dispersion, has the same sign as r²SCAN+rVV10.", "zero_point_term_to_add_eV": {"r²SCAN+rVV10": -0.1}}, {"quantity": "reverse barrier", "definition": "The energy of the saddle less that of the path's end.", "eV": {"r²SCAN+rVV10": 0.31, "rev-vdW-DF2": 0.31, "RPBE": 0.32}, "agreement": "The slab's 2 methods with dispersion span 0.00 eV, or 0% of r²SCAN+rVV10's value.", "zero_point_term_to_add_eV": {"r²SCAN+rVV10": -0.01}}, {"quantity": "adsorption energy", "definition": "The energy of the adsorbed complex less that of the reactants apart. It's negative where the gas binds, before it reacts. Only places near the reacting sites were searched.", "eV": {"r²SCAN+rVV10": -4.54, "rev-vdW-DF2": -4.11, "RPBE": -2.06}, "agreement": "The slab's 2 methods with dispersion agree on the sign, and span 0.43 eV, or 9% of r²SCAN+rVV10's value. RPBE, without dispersion, has the same sign as r²SCAN+rVV10.", "zero_point_term_to_add_eV": {"r²SCAN+rVV10": -0.06}}, {"quantity": "reaction energy", "definition": "The energy of the path's end less that of the reactants apart. It's negative where the step releases energy. The product is the minimum in which this path ends, and may not be the lowest.", "eV": {"r²SCAN+rVV10": -4.57, "rev-vdW-DF2": -4.18, "RPBE": -2.25}, "agreement": "The slab's 2 methods with dispersion agree on the sign, and span 0.39 eV, or 9% of r²SCAN+rVV10's value. RPBE, without dispersion, has the same sign as r²SCAN+rVV10.", "zero_point_term_to_add_eV": {"r²SCAN+rVV10": -0.08}}, {"quantity": "reaction energy to the lowest product found", "definition": "The same equation's energy, to the lowest product of a separate search over sites and conformers, which a learned potential proposed and DFT relaxed. No path to that product was calculated. This case's series take this value. Its route or site, before it relaxed: over one Mo atom. In it C76 is bonded to O77, Mo64, Mo59 and Mo63.", "eV": {"r²SCAN+rVV10": -4.97, "rev-vdW-DF2": -4.46, "RPBE": -2.48}, "agreement": "The slab's 2 methods with dispersion agree on the sign, and span 0.51 eV, or 10% of r²SCAN+rVV10's value. RPBE, without dispersion, has the same sign as r²SCAN+rVV10."}], "rate_constants": {"about": "log₁₀ of rates in s⁻¹ over one saddle at one site, by harmonic transition-state theory. Each takes its method's energies, and r²SCAN+rVV10's quantum vibrations of the atoms that the zero-point terms cover, with those under 50 cm⁻¹ raised to that. The spread is that of the methods with dispersion. It isn't the whole error, since tunnelling, other paths, anharmonic motion and the other atoms' entropy are left out. None is given where a barrier is too low for the theory, or from a molecule that the method binds by under 3kT. They haven't been checked against measurements, and aren't rates of growth or etching.", "tables": [{"of": "From the adsorbed complex over the saddle. The molecule can desorb instead, so this doesn't rank gases by how readily they react.", "rates": [{"celsius": 100, "log10_per_second": {"r²SCAN+rVV10": 9.8, "rev-vdW-DF2": 10.2, "RPBE": 11.7}, "spread_in_decades": 0.4}, {"celsius": 200, "log10_per_second": {"r²SCAN+rVV10": 10.5, "rev-vdW-DF2": 10.9, "RPBE": 12.0}, "spread_in_decades": 0.4}, {"celsius": 300, "log10_per_second": {"r²SCAN+rVV10": 11.0, "rev-vdW-DF2": 11.3, "RPBE": null}, "spread_in_decades": 0.3}, {"celsius": 400, "log10_per_second": {"r²SCAN+rVV10": 11.4, "rev-vdW-DF2": 11.7, "RPBE": null}, "spread_in_decades": 0.3}]}, {"of": "Backwards from the path's end over the saddle.", "rates": [{"celsius": 100, "log10_per_second": {"r²SCAN+rVV10": 8.5, "rev-vdW-DF2": 8.5, "RPBE": 8.4}, "spread_in_decades": 0.0}, {"celsius": 200, "log10_per_second": {"r²SCAN+rVV10": 9.4, "rev-vdW-DF2": 9.4, "RPBE": 9.3}, "spread_in_decades": 0.0}, {"celsius": 300, "log10_per_second": {"r²SCAN+rVV10": 10.0, "rev-vdW-DF2": 10.0, "RPBE": 9.9}, "spread_in_decades": 0.0}, {"celsius": 400, "log10_per_second": {"r²SCAN+rVV10": 10.4, "rev-vdW-DF2": 10.4, "RPBE": 10.3}, "spread_in_decades": 0.0}]}]}, "notes": ["Where two minima follow each other on the path, the saddle between them wasn't located. They can differ in conformation or in bonding.", "In the potential, 7 of the 41 paths that were found reached the product with no saddle."], "states": {"about": "All of these are r²SCAN+rVV10's, unless a key names another method. An atom's number is its place in the cell, and a bonded neighbour is any atom within about 1.3 times the sum of the covalent radii, which at a saddle can be a mere contact. Energies count from the surface before the step, with any arriving gas far away. An imaginary wavenumber is from DFT's curvature along a direction that the optimiser's model gave, so its size is a lower limit. Where a molecule has no bound empty level, its LUMO is a state of its box. A d band's centre is taken from 10 eV below the Fermi level to 5 eV above. The dipole is the whole cell's, and is positive where its positive end is on top.", "in_order": [{"state": "the surface before the step", "is": "a minimum", "bonded_neighbours_Å": {"Mo52": "10 Mo at 2.65 to 3.14"}, "bader_charges_e": {"Mo52": -0.07}, "work_function_eV": 4.74, "d_band_centres_from_the_fermi_level_eV": {"Mo52": -0.34}, "dipole_e_Å": 0.08}, {"state": "the arriving gas", "is": "a molecule of CoC₇H₅O₂", "lengths_Å": {"Co65–C76": 1.71}, "bonded_neighbours_Å": {"Co65": "C76 1.71, C78 1.71, C67 2.05, C70 2.06, C69 2.09, C66 2.09, C68 2.09", "C76": "O77 1.15, Co65 1.71"}, "bader_charges_e": {"Co65": 0.68, "C76": 0.97}, "homo_lumo_gap_eV": {"r²SCAN+rVV10": 3.02}}, {"state": "the adsorbed complex", "is": "a minimum off the path, the lowest that was found with the gas whole, which may lie at another site", "energy_eV": -4.54, "lengths_Å": {"Co65–C76": 1.91, "C76–Mo52": 2.09, "C78–Mo52": 2.09}, "bonded_neighbours_Å": {"Mo52": "C76 2.09, C78 2.09, Co65 2.59, 10 Mo at 2.63 to 3.18", "Co65": "C78 1.91, C76 1.91, C70 2.07, C67 2.07, C66 2.07, C68 2.09, C69 2.09, Mo52 2.59, Mo51 2.78, Mo56 2.78", "C76": "O77 1.34, Co65 1.91, Mo52 2.09, Mo63 2.18, Mo51 2.33", "C78": "O79 1.34, Co65 1.91, Mo52 2.09, Mo53 2.18, Mo56 2.33"}, "bader_charges_e": {"Mo52": 0.39, "Co65": 0.51, "C76": -0.15, "C78": -0.15, "sum over the atoms from the gas": -2.21}, "work_function_eV": 4.02, "dipole_e_Å": 0.5, "other_bonds_since_the_reactants": "Mo49–O79, Mo51–Co65, Mo51–C76, Mo52–C78, Mo53–C78, Mo53–O79, Mo56–Co65, Mo56–C78 and 3 more formed"}, {"state": "the path's start", "is": "a minimum", "energy_eV": -4.46, "lengths_Å": {"Co65–C76": 1.95, "Co65–Mo52": 2.61, "C76–Mo52": 2.06}, "other_bonds_since_the_reactants": "Mo51–Co65, Mo51–C76, Mo52–C78, Mo53–C78, Mo53–O79, Mo56–Co65, Mo56–C78, Mo63–C76 and 2 more formed"}, {"state": "intermediate 1", "is": "a minimum", "energy_eV": -4.34, "lengths_Å": {"Co65–C76": 1.94, "Co65–Mo52": 2.65, "C76–Mo52": 2.13}, "other_bonds_since_the_reactants": "Mo51–Co65, Mo51–C76, Mo52–C78, Mo53–C78, Mo53–O79, Mo56–Co65, Mo56–C78, Mo63–C76 and 1 more formed"}, {"state": "the saddle", "is": "a saddle", "energy_eV": -4.26, "lengths_Å": {"Co65–C76": 2.31, "Co65–Mo52": 2.66, "C76–Mo52": 2.0}, "imaginary_wavenumber_per_cm": 137, "bonded_neighbours_Å": {"Mo52": "C76 2.00, C78 2.21, Co65 2.66, 10 Mo at 2.72 to 3.19", "Co65": "C78 1.88, C70 2.05, C69 2.07, C66 2.08, C68 2.09, C67 2.10, C76 2.31, Mo56 2.63, Mo52 2.66, Mo51 2.67", "C76": "O77 1.25, Mo52 2.00, Mo63 2.24, Mo51 2.59, Co65 2.31"}, "bader_charges_e": {"Mo52": 0.52, "Co65": 0.4, "C76": 0.14, "sum over the atoms from the gas": -1.95}, "work_function_eV": 4.13, "dipole_e_Å": 0.43, "other_bonds_since_the_reactants": "Mo51–Co65, Mo51–C76, Mo52–C78, Mo53–C78, Mo53–O79, Mo56–Co65, Mo56–C78, Mo63–C76 and 1 more formed"}, {"state": "the path's end", "is": "a minimum", "energy_eV": -4.57, "lengths_Å": {"Co65–C76": 3.2, "Co65–Mo52": 2.74, "C76–Mo52": 1.98}, "bonded_neighbours_Å": {"Mo52": "C76 1.98, C78 2.12, Co65 2.74, 10 Mo at 2.75 to 3.21", "Co65": "C78 1.91, C69 2.05, C70 2.06, C68 2.09, C66 2.09, C67 2.11, Mo56 2.43, Mo51 2.62, Mo52 2.74, Mo55 2.93", "C76": "O77 1.23, Mo52 1.98, Mo63 2.24, Mo64 2.34"}, "bader_charges_e": {"Mo52": 0.62, "Co65": 0.23, "C76": 0.18, "sum over the atoms from the gas": -2.14}, "work_function_eV": 4.26, "dipole_e_Å": 0.35, "other_bonds_since_the_reactants": "Mo51–Co65, Mo52–C78, Mo53–C78, Mo53–O79, Mo55–Co65, Mo56–Co65, Mo56–C78, Mo63–C76 and 2 more formed"}]}, "structures": {"about": "Positions in Å of the reacting groups and the atoms that hold them, with the vacuum along +z. The slab is periodic in its plane, so two bonded atoms may be printed a cell apart. The minima and saddles are r²SCAN+rVV10's.", "the path's start": "Mo51 5.42 -0.03 12.68; Mo52 4.58 2.73 12.60; Mo53 6.37 5.15 12.68; Mo55 8.18 -0.03 12.63; Mo56 7.34 2.49 12.61; Mo63 2.73 -0.06 12.62; Mo64 1.79 2.54 12.72; Co65 5.67 1.72 14.75; C66 5.62 2.21 16.76; C67 4.96 0.98 16.54; C68 5.90 0.06 15.99; C69 7.14 0.73 15.86; C70 6.97 2.07 16.32; H71 5.17 3.12 17.13; H72 3.91 0.78 16.72; H73 5.70 -0.97 15.72; H74 8.07 0.30 15.50; H75 7.71 2.85 16.30; C76 3.98 1.24 13.89; O77 2.70 1.24 14.34; C78 5.91 3.49 14.11; O79 6.21 4.56 14.74", "the saddle": "Mo51 5.48 -0.04 12.61; Mo52 4.50 2.58 12.72; Mo53 6.33 5.10 12.71; Mo55 8.17 -0.03 12.68; Mo56 7.36 2.53 12.56; Mo63 2.74 -0.03 12.66; Mo64 1.78 2.62 12.60; Co65 6.05 1.59 14.65; C66 6.36 2.03 16.66; C67 5.46 0.94 16.55; C68 6.10 -0.11 15.85; C69 7.43 0.32 15.53; C70 7.58 1.66 16.02; H71 6.15 3.00 17.09; H72 4.43 0.93 16.89; H73 5.68 -1.08 15.62; H74 8.22 -0.30 15.12; H75 8.46 2.28 15.91; C76 3.83 1.30 14.10; O77 3.07 0.58 14.79; C78 6.01 3.40 14.11; O79 6.20 4.49 14.76", "the path's end": "Mo51 5.48 -0.05 12.64; Mo52 4.51 2.51 12.81; Mo53 6.33 5.06 12.74; Mo55 8.15 -0.01 12.70; Mo56 7.39 2.56 12.54; Mo63 2.72 -0.03 12.65; Mo64 1.75 2.64 12.58; Co65 6.42 1.52 14.51; C66 6.61 1.92 16.55; C67 5.61 0.92 16.36; C68 6.21 -0.18 15.70; C69 7.60 0.14 15.47; C70 7.83 1.44 16.01; H71 6.45 2.90 16.97; H72 4.57 1.00 16.63; H73 5.73 -1.12 15.45; H74 8.36 -0.55 15.10; H75 8.77 1.97 16.00; C76 3.26 1.63 14.06; O77 2.62 0.89 14.81; C78 5.96 3.33 14.12; O79 6.16 4.43 14.76"}, "run_times": ["search for the step's paths with the learned potential PET-MAD and D3(BJ) (79 atoms): 1,787 s on 16 vCPUs (Intel Xeon).", "first guesses at the step's saddles with the learned potential PET-MAD and D3(BJ) (79 atoms): 223 s on 16 vCPUs (AMD EPYC).", "searches for saddles and their ends with a learned potential, and not DFT, 3 runs (79 atoms): 21 to 153 s each on one shared H100.", "turning groups about their bonds, with no energies: 3 s on 4 vCPUs (AMD EPYC).", "relaxations with a learned potential, and not DFT, 2 runs (79 atoms): 31 to 47 s each on one shared H100.", "checks of the proposed structures with the learned potential PET-MAD and D3(BJ), 2 runs (79 atoms): 24 to 116 s each on 8 vCPUs (AMD EPYC).", "r²SCAN+rVV10 relaxation in our DFT code, with the learned potential PET-MAD choosing the steps, 9 runs (64 to 79 atoms): 102 to 692 s each on 16 vCPUs (AMD EPYC, Intel Xeon).", "r²SCAN+rVV10 single point in our DFT code, with a search for lower electronic states, 13 runs (64 to 79 atoms): 618 to 1,611 s each on 16 vCPUs (AMD EPYC, Intel Xeon).", "r²SCAN+rVV10 relaxation of a molecule in our DFT code, with the learned potential PET-MAD choosing the steps, 2 runs (15 atoms): 43 to 126 s each on 8 vCPUs (AMD EPYC).", "r²SCAN+rVV10 single point of a molecule in our DFT code, with a search for lower electronic states (15 atoms): 55 s on 8 vCPUs (AMD EPYC).", "r²SCAN+rVV10 search for saddles and their ends in our DFT code, with the learned potential PET-MAD choosing the steps (79 atoms): 13,240 s on 16 vCPUs (AMD EPYC).", "search for the lowest product with the learned potential PET-MAD and D3(BJ) (79 atoms): 364 s on 16 vCPUs (AMD EPYC).", "rev-vdW-DF2 single point in our DFT code, with a search for lower electronic states, 2 runs (64 to 79 atoms): 469 to 562 s each on 16 vCPUs (AMD EPYC).", "RPBE single point in our DFT code, with a search for lower electronic states, 2 runs (64 to 79 atoms): 419 to 633 s each on 16 vCPUs (AMD EPYC).", "rev-vdW-DF2 single point of a molecule in our DFT code, with a search for lower electronic states (15 atoms): 26 s on 8 vCPUs (AMD EPYC).", "RPBE single point of a molecule in our DFT code, with a search for lower electronic states (15 atoms): 24 s on 8 vCPUs (AMD EPYC).", "rev-vdW-DF2 single points on 3 structures in our DFT code, with a search for lower electronic states (79 atoms): 1,512 s on 16 vCPUs (AMD EPYC).", "RPBE single points on 3 structures in our DFT code, with a search for lower electronic states (79 atoms): 1,808 s on 16 vCPUs (AMD EPYC).", "r²SCAN+rVV10 force constants by finite differences in our DFT code, 4 runs (64 to 79 atoms): 321 to 6,441 s each on 16 vCPUs (AMD EPYC).", "r²SCAN+rVV10 force constants by finite differences in our DFT code (15 atoms): 540 s on 8 vCPUs (AMD EPYC)."]}